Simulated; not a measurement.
{"formula": "Hf3ZrPt12", "space_group": "P4/mmm", "property": "Bader charges", "method": {"name": "r²SCAN, with Bader's analysis of the density", "program": "our DFT code", "known_error": "In our tests on over 100 crystals, our DFT code's and VASP's mean charges of an element differed by 0.01 e in the median, and by about 0.3 e at most, in perchlorates, where our DFT code's match a calculation with all the electrons."}, "notes": ["A Bader charge is not an oxidation state: in a salt it's usually smaller, and in an alloy it also counts how the atoms share the space.", "Our own script averages the atoms' charges, and gives any maximum of the density on a bond between two like atoms of a non-metal or metalloid to those atoms.", "Electrons between the atoms, as in an electride, count as an atom's unless the density has a maximum there.", "The values leave out spin–orbit coupling."], "values": {"mean_charges_e": {"Hf": 2.01, "Zr": 1.97, "Pt": -0.67}, "mean_basin_volumes_Å3": {"Hf": 11.4, "Zr": 11.4, "Pt": 17.7}}, "structure": {"cell": {"a": 4.009, "c": 16.053}, "sites": [["Hf", "1a", 0, 0, 0], ["Hf", "2g", 0, 0, 0.2497], ["Zr", "1b", 0, 0, 0.5], ["Pt", "1c", 0.5, 0.5, 0], ["Pt", "1d", 0.5, 0.5, 0.5], ["Pt", "2h", 0.5, 0.5, 0.2494], ["Pt", "4i", 0, 0.5, 0.1247], ["Pt", "4i", 0, 0.5, 0.3742]], "relaxed_in": "r²SCAN", "starting_structure": "a calculated one from the Alexandria database"}, "ground_state": {"method": "r²SCAN", "program": "our DFT code", "energy_above_hull_meV_per_atom": 7, "magnetic_order": "none"}, "run_times": {"this_property": ["Our DFT code, r²SCAN single point with Bader charges (16 atoms, 864 k-points): 41 s on 16 vCPUs (Intel Xeon)."]}}